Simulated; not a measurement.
{"formula": "Hg", "space_group": "P6/mmm", "property": "surface energy and work function", "of": {"face": "(2 1 -3 1)", "termination": "Hg, with Hg at 0.26 Å and Hg at 0.52 Å beneath it as cut"}, "method": {"name": "r²SCAN on a slab", "program": "dft", "known_error": "In our r²SCAN tests, work functions were 0.2 eV too low on average and up to 0.7 (37 faces of 16 crystals), and five elements' mean surface energies within 21% of measurement; compounds' are untested."}, "notes": ["The surface stress is rough: in our test on one face of a metal, it went from 0.8 to 1.9 N/m with the mesh and the thickness.", "The cut breaks 38.2 Hg–Hg (3.14 to 3.52 Å) bonds per nm², for the two new faces together.", "The slab is bare and stoichiometric. A learned potential (PET-OMat) chose its cut and starting positions, from which r²SCAN relaxed it, with its middle held. A reconstruction may have been missed, and no other thickness was tried.", "The values leave out spin–orbit coupling."], "caution": "Some of these results are doubtful; see the notes after them.", "values": {"surface_energy_J_per_m2": 0.22, "work_function_eV": 4.28, "tensile_surface_stress_averaged_over_directions_N_per_m": 0.0, "outer_atoms_move_out_from_slab_middle_A": {"Hg": -0.49}}, "measured": ["Measured on Hg (solid, R-3m): work function 4.43 eV (polycrystal, 173 K).", "Measured on Hg (solid, R-3m): work function 4.49 eV."], "structure": {"cell": {"a": 5.439, "c": 3.169}, "sites": [["Hg", "1a", 0, 0, 0], ["Hg", "2d", "1/3", "2/3", 0.5]], "relaxed_in": "r²SCAN", "starting_structure": "a calculated one from the Materials Project", "slab": {"atoms": 30, "thickness_A": 15.5, "surface_cell": {"a": 6.29, "b": 8.35, "gamma": 84.2}}}, "ground_state": {"method": "r²SCAN", "program": "dft", "energy_above_hull_meV_per_atom": 0, "magnetic_order": "none"}, "notes_on_the_results": {"notes": ["Relaxing moves Hg atoms by up to 1.0 Å, so the values are of a face that has rearranged, and may no longer end as it was cut.", "The atoms of so soft a crystal can stay where the learned potential left them, with forces under the limit, so the outer atoms' moves are unsure."]}, "run_times": {"this_property": ["The learned potential PET-OMat, first guess at the structure, which DFT may not use (3 atoms): 9 s on 4 vCPUs (AMD EPYC).", "The learned potential PET-OMat, screening and relaxations of candidate slabs, 3 runs (at most 112 atoms): from 51 s (1 face) to 3.6 min (11 faces) on 16 vCPUs (AMD EPYC), summing to 5.4 min.", "r²SCAN relaxation in a fixed cell, 5 runs (cell with vacuum): from 11 s (9 atoms, 84 k-points, 4 steps) to 98 s (30 atoms, 30 k-points, 7 steps) on 16 vCPUs (AMD EPYC), summing to 3.2 min.", "r²SCAN single point, 3 runs: from 13 s (6 atoms, 1,260 k-points) to 81 s (30 atoms, 63 k-points, cell with vacuum) on 16 vCPUs (AMD EPYC), summing to 2.4 min.", "r²SCAN single point, 6 runs: from 9 s (3 atoms, 2,100 k-points) to 50 s (3 atoms, 2,646 k-points) on 4 vCPUs (AMD EPYC), summing to 3.0 min.", "Together these used 3.1 vCPU-hours.", "These runs were for 5 cuts of its faces together."]}}